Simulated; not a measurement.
{"material": "A free film of monoclinic (P2₁/c) ZrO2 with (001) faces, 6 layers of cations thick, at its crystal's own lattice, with 1 × (HF taken up) on each face of the cell", "series": ["A free film of monoclinic (P2₁/c) ZrO2 with (001) faces, 6 layers of cations thick, at its crystal's own lattice, with both faces ended alike. What changes is the ending.", "A free film of a compound in the phase monoclinic (P2₁/c) with (001) faces, 6 layers of cations thick, at its crystal's own lattice, with 1 × (HF taken up) on each face of the cell. What changes is the compound.", "A free film of monoclinic (P2₁/c) ZrO2 with (001) faces, 6 layers of cations thick, at its crystal's own lattice, with n × (HF taken up) on each face of the cell. What changes is the number n.", "A free film of ZrO2 with faces that come from the fluorite cube's {100}, 6 layers of cations thick, at its crystal's own lattice, with 1 × (HF taken up) on each face of the cell. What changes is the phase and its face."], "method": "Plane-wave PAW DFT in VASP 6.6.1, with static nuclei and a 600 eV cutoff, on a neutral periodic film of Zr12O24F2H2 with 14 Å of vacuum and a dipole correction. It was cut from the crystal's r²SCAN+rVV10 structure (indexed on a cell of 5.130, 5.234 and 5.291 Å at 90.0°, 99.1° and 90.0°), with a face of 5.130 × 5.234 Å at 90.0°. Energies are on a 2×2 k-mesh that is shifted off Γ. Levels are on a 2×2 one with Γ, which can miss a band's edge, and so are HSE06's energies, as differences from r²SCAN+rVV10's. One-shot HSE06 is HSE06's energy and levels on r²SCAN+rVV10's orbitals, without self-consistency. There is no vibrational energy, substrate or electrode. The learned potential PET-MAD, with an electrostatic term of ours, relaxed 423 arrangements of a face on 1 cut of the crystal, with the inside held, and then 48 whole films. With its steps, r²SCAN+rVV10 relaxed 3 structures, and this is the lowest that keeps the phase. The others ended +0.04 and +0.11 eV from it. No larger cell was searched, and no other phase unless the film fell into it. Every atom was free, with no symmetry. The other functionals' values are single points on that structure and on its crystal's. By our own marks, a film keeps its phase if at most a twentieth of its middle layers' bonds break, as few are new, and as vectors they lie within 0.42 Å of the crystal's on average. A bond that moves by over 1.2 Å counts as broken.", "known_errors": ["We have no measured energy for this sort of ending.", "The crystals' ionisation energies in HSE06, one-shot or self-consistent, against 9 from photoemission on oxides and GaN: 7% off on average (our mark is 10%), and 3 are too large in size; the changes between them are 71% off (mark 50%), and 24 of 27 go the right way. This missed our marks.", "A search with twice the effort, from another seed, found a lower form, by over 0.02 J/m², in 3 of 34 films with an ending or moved ions that keep their phase. The largest gain was 0.09 J/m², or 8% of their mean surface energy.", "The records give the forms so found, but a film with no such start may have missed as much.", "With hydrogen on the faces, the levels depend on which of several nearly tied arrangements is lowest. In 33 of our first 94 watered films with several forms, those within 0.1 eV of each other differed by over 0.5 eV in the vacuum's step, and by up to 1.9 eV, or 30% of an ionisation energy.", "In PBEsol, Quantum ESPRESSO's energies for each area differ from VASP's by 1.1% on average, in 82 of our bare films.", "On average over the 319 of our bare ZrO2 films that had both, one-shot HSE06 differs from self-consistent HSE06 by 0.2% in the energy for each area, +0.05 eV (+0.6%) in the ionisation energy and +0.12 eV (+2.4%) in the gap."], "thickness_at_the_crystal's_density_nm": 1.57, "r²SCAN+rVV10_phase": "Of the 42 bonds that its middle has as cut, it has broken 0, and it has made 0 new. As vectors they lie 0.05 Å from the crystal's. The coordination there is 6.7. So it keeps its phase.", "energies": {"about": "The film's energy over that of its crystal and the gases, for the area of its two faces, so it's their mean. The cell takes up 2 HF, as free molecules at 0 K.", "surface_energy_J_per_m2": {"r²SCAN+rVV10": 0.265, "r²SCAN": 0.105, "PBEsol": 0.126, "LDA": 0.133, "one-shot HSE06": 0.112, "HSE06": 0.109, "spread_as_percent_of_the_main_value": 60}, "the_compound's_usual_phase": "monoclinic (P2₁/c)", "the_film's_energy_over_that_phase's_crystal_and_the_gases_meV_per_cation": {"r²SCAN+rVV10": 74.1, "r²SCAN": 29.2, "PBEsol": 35.1, "LDA": 37.2, "one-shot HSE06": 31.4, "HSE06": 30.5}, "coverage": "3.72 × (HF taken up) per nm²", "energy_of_the_change_from_the_bare_film_eV": {"for": "each (HF taken up)", "r²SCAN+rVV10": -2.614, "r²SCAN": -2.471, "PBEsol": -2.381, "LDA": -2.859, "one-shot HSE06": -2.285, "HSE06": -2.29, "methods_agree_on_the_sign": "yes"}}, "r²SCAN+rVV10_stress": {"about": "The film's stress beyond its crystal's, as the mean of its two faces. It's positive where a face would shrink, and x is along the cell's first axis.", "surface_stress_N_per_m": {"xx": 0.54, "yy": 2.0, "xy": 0.88}}, "levels_eV": {"the_top's_vacuum_over_the_bottom's": {"r²SCAN+rVV10": 0.0, "r²SCAN": 0.0, "PBEsol": 0.0, "LDA": 0.0, "HSE06": 0.0}, "about_the_edges": "Against the vacuum beside each face. The film's own edges are its last filled and first empty levels, wherever in the film they lie. The crystal's edges are those of the bulk, placed by the mean potential at the middle layers' cations, so they leave out surface states and confinement.", "the_film's_own_edges": {"r²SCAN+rVV10": {"top": {"ionisation_energy": 7.86, "electron_affinity": 3.58}, "bottom": {"ionisation_energy": 7.86, "electron_affinity": 3.58}, "gap": 4.27}, "one-shot HSE06": {"top": {"ionisation_energy": 8.6, "electron_affinity": 3.14}, "bottom": {"ionisation_energy": 8.6, "electron_affinity": 3.14}, "gap": 5.46}, "HSE06": {"top": {"ionisation_energy": 8.61, "electron_affinity": 3.24}, "bottom": {"ionisation_energy": 8.61, "electron_affinity": 3.24}, "gap": 5.37}}, "the_crystal's_edges": {"r²SCAN+rVV10": {"top": {"ionisation_energy": 7.8, "electron_affinity": 3.66}, "bottom": {"ionisation_energy": 7.8, "electron_affinity": 3.66}, "gap": 4.14}, "one-shot HSE06": {"top": {"ionisation_energy": 8.53, "electron_affinity": 3.22}, "bottom": {"ionisation_energy": 8.54, "electron_affinity": 3.22}, "gap": 5.31}, "HSE06": {"top": {"ionisation_energy": 8.55, "electron_affinity": 3.33}, "bottom": {"ionisation_energy": 8.55, "electron_affinity": 3.33}, "gap": 5.22}}, "change_in_the_crystal's_ionisation_energy_from_the_bare_film_as_the_faces'_mean": {"r²SCAN+rVV10": 0.18, "one-shot HSE06": 0.18, "HSE06": 0.22, "methods_agree_on_the_sign": "yes"}}, "r²SCAN+rVV10_structure": {"about": "Coordinations are Hoppe's effective ones, with their weighted bond lengths. An anion's charge is Bader's, with its hydrogens'. A face's anions are those down to 1.2 Å under its outer layer of cations.", "space_group_within_0.05_A": "P-1", "its_cut_leaves_two_like_faces": true, "the_crystal": {"coordination": 6.7, "bond_A": 2.143, "bader_charge_e": 2.67, "anions": ["4 O on 3 cations at 2.10 Å, -1.31 e", "4 O on 4 cations at 2.21 Å, -1.36 e"]}, "layers_of_cations_from_the_top": {"coordination": [6.1, 6.6, 6.7, 6.7, 6.6, 6.1], "bond_A": [2.116, 2.141, 2.143, 2.143, 2.141, 2.116], "bader_charge_e": [2.67, 2.67, 2.67, 2.67, 2.67, 2.67]}, "spacings_between_them_A": [2.64, 2.627, 2.629, 2.627, 2.64], "their_changes_from_the_crystal's_percent": [1.1, 0.6, 0.7, 0.6, 1.1], "each_face's_anions_and_any_foreign_ones_inside": {"top": ["1 F on 2 cations at 2.15 Å, -0.76 e", "1 O on 2 cations at 1.99 Å, -1.22 e", "1 O on 3 cations at 2.12 Å, -1.32 e", "1 OH on 2 cations at 2.18 Å, -0.70 e"], "bottom": ["1 F on 2 cations at 2.15 Å, -0.76 e", "1 O on 2 cations at 1.99 Å, -1.22 e", "1 O on 3 cations at 2.12 Å, -1.32 e", "1 OH on 2 cations at 2.18 Å, -0.69 e"]}, "cell_A": [[5.13, 0.0, 0.0], [0.0, 5.234, 0.0], [0.0, 0.0, 29.7]], "fractional_positions": {"F": "0.4263 0.2537 0.7641; 0.7768 0.7423 0.2359", "H": "0.0700 0.0294 0.7586; 0.1331 0.9673 0.2415", "O": "0.3235 0.7491 0.7565; 0.9497 0.1475 0.7437; 0.8385 0.6573 0.7077; 0.4796 0.2353 0.6801; 0.3902 0.7485 0.6709; 0.0274 0.3257 0.6517; 0.9226 0.8290 0.6165; 0.5663 0.2562 0.5923; 0.4720 0.7410 0.5838; 0.1110 0.1680 0.5616; 0.0074 0.6664 0.5274; 0.6489 0.2404 0.5041; 0.5548 0.7555 0.4958; 0.1963 0.3295 0.4726; 0.0926 0.8280 0.4384; 0.7317 0.2550 0.4162; 0.6374 0.7399 0.4076; 0.2810 0.1672 0.3835; 0.1761 0.6704 0.3483; 0.8133 0.2478 0.3291; 0.7239 0.7609 0.3199; 0.3651 0.3390 0.2923; 0.2534 0.8490 0.2563; 0.8800 0.2469 0.2435", "Zr": "0.5911 0.9516 0.7256; 0.1831 0.4662 0.7176; 0.6987 0.5345 0.6400; 0.2578 0.0414 0.6254; 0.7757 0.9550 0.5513; 0.3436 0.4570 0.5372; 0.8602 0.5390 0.4628; 0.4280 0.0408 0.4487; 0.9459 0.9548 0.3745; 0.5049 0.4618 0.3600; 0.0204 0.5299 0.2824; 0.6122 0.0446 0.2743"}}, "run_times": ["a crystal's r²SCAN+rVV10 relaxation in VASP, with steps from PET-MAD (12 atoms): 274 s on 16 vCPUs (AMD EPYC).", "a search of the faces with the learned potential PET-MAD, 5 runs (36 to 40 atoms): 168 to 205 s each on 16 vCPUs (AMD EPYC, Intel Xeon).", "a film's r²SCAN+rVV10 relaxation in VASP, with steps from PET-MAD, 4 runs (36 to 40 atoms): 556 to 1,133 s each on 16 vCPUs (AMD EPYC, Intel Xeon).", "relaxations with the learned potential PET-MAD, 2 runs (36 to 40 atoms): 30 to 32 s each on 8 vCPUs (AMD EPYC, Intel Xeon).", "a film's single points in VASP, in r²SCAN+rVV10, r²SCAN, PBEsol and the LDA, with Bader's charges by critic2, 2 runs (36 to 40 atoms): 471 to 589 s each on 16 vCPUs (AMD EPYC).", "a film's one-shot HSE06 single point in VASP, after one in r²SCAN+rVV10, 2 runs (36 to 40 atoms): 351 to 522 s each on 16 vCPUs (AMD EPYC).", "a film's HSE06 single point in VASP, after one in r²SCAN+rVV10, 2 runs (36 to 40 atoms): 2,238 to 2,932 s each on 32 vCPUs (AMD EPYC).", "a crystal's single points in VASP, in r²SCAN+rVV10, r²SCAN, PBEsol and the LDA, with Bader's charges by critic2 (12 atoms): 157 s on 8 vCPUs (Intel Xeon).", "a crystal's one-shot HSE06 single point in VASP, after one in r²SCAN+rVV10, 2 runs (12 atoms): 108 to 197 s each on 8 vCPUs (AMD EPYC, Intel Xeon).", "a crystal's HSE06 single point in VASP, after one in r²SCAN+rVV10 (12 atoms): 645 s on 16 vCPUs (Intel Xeon).", "a crystal's single points in VASP, in r²SCAN+rVV10, r²SCAN, PBEsol and the LDA, with Bader's charges by critic2 (12 atoms): 179 s on 16 vCPUs (AMD EPYC).", "a crystal's HSE06 single point in VASP, after one in r²SCAN+rVV10 (12 atoms): 1,148 s on 32 vCPUs (AMD EPYC).", "a molecule's r²SCAN+rVV10 relaxation in VASP, and its single points in the other functionals (2 atoms): 496 s on 16 vCPUs (AMD EPYC)."]}